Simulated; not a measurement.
{"material": "R-3c LaAlO₃(10-14), distorted by relaxation, on P4₂/mnm IrO₂(100)", "what": "A dielectric film's permittivity, and the inverse capacitance of its ideal interface, calculated in r²SCAN+rVV10", "check_against_measurements": "The interface capacitance from this method failed its check against measurements, so it is only an ideal, abrupt interface's and shouldn't be taken for a real device's. On six measured capacitors it did worse than guessing, being about 60 m²/F too low for two of amorphous Al₂O₃, for which sapphire stood in, and from 7 too low to 9 too high for the others. The permittivities were far better than guessing, but also missed the bars that were set beforehand: the static one through a few crystals with soft modes, and the electronic one narrowly.", "cell": {"method": "Both lattices are from r²SCAN+rVV10 in VASP, and the electrode is strained to fit the film. This is the pair's smallest fit, whose faces needn't be those that would grow. The learned potential PET-MAD, with D3's dispersion, relaxed 64 placings and chose the endings and how the two lie. r²SCAN+rVV10 in our DFT code then relaxed the stack to 0.01 eV/Å, within any symmetry that it nearly had, and with the electrode's last 3 Å held where that potential left it. The DFT runs have no spin. It wasn't searched for unstable modes, and nothing tests whether the two would react.", "film": {"bulk_lattice_lengths_A": [5.35, 5.35, 13.066], "atoms": 80, "thickness_between_outer_atoms_A": 20.9, "plane_at_the_interface_before_relaxing": "2 O"}, "electrode": {"bulk_lattice_lengths_A": [4.47, 4.47, 3.159], "atoms": 54, "thickness_between_outer_atoms_A": 13.6, "plane_at_the_interface_before_relaxing": "3 O", "strain_in_the_plane": "−2.3% and −2.4%"}, "shortest_distance_across": "1.90 Å, from the electrode's O to the film's Al"}, "warnings": ["Some of these results are doubtful; see the notes after them."], "definitions": "The permittivity is along the film's normal. For a film of thickness t, 1/C per area is t/(ε ε₀) plus this one interface's inverse capacitance, and a capacitor's other interface adds its own. t counts from where the film would begin if all its atoms had the density of its middle, and each Å by which that plane is moved into the film adds 11.29/ε m²/F. A negative value only means that the film acts thinner than t. The added oxide thickness is the same quantity in Å of SiO₂. The electrode's imperfect screening is included. A small part of that, the Fermi level's rise within its bands, was worked out from its levels outside the program. Here t counts from 0.34 Å above the electrode's highest atom. Our DFT code's own output counts t from the input's dielectric_boundary, midway between the two sides, and lacks that small part, so it prints another value.", "with_relaxed_ions": {"method": "r²SCAN+rVV10, on 5×4 k-points with 0.15 eV of Gaussian smearing. A charged sheet over the film draws in 3×10¹² electrons per cm², and the values come from a straight line through the potential's change in the film. The ions relax in its field, at 0 K, with the film free along its normal and in shear but clamped in its plane. Constant forces cancel those that the first relaxation left.", "program": "Our DFT code (PAW, 500 eV)", "known_error": "The permittivity was a median of 4% from measurements at room temperature, on 39 crystals, but four of the five measured above 30 came out 18 to 110% too high. The inverse capacitance failed its check, and in trials on about 40 stacks a thicker film, a tighter relaxation or an electrode's finer k-mesh moved it by up to 0.8 m²/F, but for one that then fell into another structure.", "warnings": ["Some of these results are doubtful; see the notes after them."], "errors_from_the_lines_bend_and_any_leak_alone": {"permittivity": 0.7, "inverse_capacitance_m2_per_F": 0.1}, "static_permittivity": 25.1, "inverse_interface_capacitance_m2_per_F": 1.6, "added_oxide_thickness_A": 0.6, "notes_on_the_results": {"warnings": ["The gate stack's results may be inaccurate because the permittivity varies by 2.6% near the middle of the film. Use a thicker film of one material."]}}, "with_frozen_ions": {"method": "r²SCAN+rVV10, on 5×4 k-points with 0.15 eV of Gaussian smearing. A charged sheet over the film draws in 3×10¹² electrons per cm², and the values come from a straight line through the potential's change in the film. The ions are frozen.", "program": "Our DFT code (PAW, 500 eV)", "known_error": "The permittivity was 5% too high on average, against 36 measured crystals. This inverse capacitance wasn't compared with measurements. A k-mesh twice as fine moved it by up to 0.3 m²/F on ten electrodes. VASP repeated it within 0.5 on five of the six stacks that had a value in both codes.", "errors_from_the_lines_bend_and_any_leak_alone": {"permittivity": 0.01, "inverse_capacitance_m2_per_F": 0.08}, "electronic_permittivity": 4.42, "inverse_interface_capacitance_m2_per_F": 1.7, "added_oxide_thickness_A": 0.6}, "bulk_crystal": {"method": "The dielectric response of the film's bulk crystal in r²SCAN+rVV10, along the film's normal, at 0 K and in a fixed cell", "program": "our DFT code", "known_error": "Against measurements, the electronic value was 5% too high on average (41 crystals). The static one was a median of 5% off (43), but up to 60% too high where a mode is soft, and over three times too high in rutile.", "pressure_at_this_lattice_GPa": 0.5, "static_permittivity": 26.4, "electronic_permittivity": 4.42}, "structure": {"about": "As relaxed above. The first 80 atoms are the film's.", "cell_in_the_plane_A": [[5.35, 0.0], [0.0, 7.558]], "symbols": "O O La La Al Al O O O O O O La La Al Al O O O O O O La La Al Al O O O O O O La La Al Al O O O O O O La La Al Al O O O O O O La La Al Al O O O O O O La La Al Al O O O O O O La La Al Al O O O O O Ir O O Ir O O Ir O O Ir O O Ir O O Ir O O Ir O O Ir O O Ir O O Ir O O Ir O O Ir O O Ir O O Ir O O Ir O O Ir O O Ir O O Ir O", "positions_A": "4.36 7.54 41.01; 1.03 3.75 41.01; 5.37 5.65 40.09; 0.02 1.87 40.08; 2.49 3.76 39.92; 2.90 7.53 39.92; 2.69 5.65 40.04; 2.69 1.87 40.01; 1.24 7.53 38.94; 4.15 3.77 38.94; 1.52 3.77 38.40; 3.87 7.52 38.40; 2.69 1.87 37.32; 2.69 5.65 37.31; 0.03 7.54 37.33; 5.36 3.76 37.33; 0.02 1.87 37.37; 5.37 5.65 37.32; 3.88 3.74 36.16; 1.51 7.56 36.16; 4.20 0.00 35.81; 1.19 3.74 35.81; 5.37 5.65 34.65; 5.37 1.87 34.64; 2.68 3.76 34.65; 2.71 7.53 34.65; 2.70 5.65 34.70; 2.69 1.87 34.61; 1.23 7.50 33.45; 4.16 3.79 33.45; 1.49 3.80 33.17; 3.89 -0.05 33.17; 2.69 1.87 31.98; 2.69 5.65 31.97; 5.37 7.54 31.97; 5.37 3.75 31.97; 0.02 1.87 32.04; 5.37 5.65 31.91; 3.91 3.70 30.76; 1.48 7.59 30.76; 4.15 0.03 30.51; 1.24 3.71 30.51; 5.37 5.65 29.30; 5.37 1.87 29.30; 2.69 3.76 29.30; 2.70 7.53 29.30; 2.70 5.65 29.39; 2.69 1.87 29.21; 1.25 7.46 28.07; 4.14 3.83 28.07; 1.47 3.83 27.84; 3.92 -0.09 27.85; 2.70 1.87 26.62; 2.69 5.65 26.63; 5.37 7.55 26.62; 5.37 3.75 26.62; 0.03 1.87 26.75; 5.37 5.65 26.51; 3.94 3.66 25.38; 1.46 7.63 25.39; 4.13 0.07 25.17; 1.26 3.68 25.16; 5.36 5.63 23.98; 0.02 1.88 23.95; 2.70 3.78 23.93; 2.69 7.51 23.95; 2.70 5.65 24.13; 2.69 1.87 23.80; 1.25 7.33 22.72; 4.14 3.95 22.69; 1.42 3.95 22.40; 3.97 7.37 22.45; 2.76 1.85 21.33; 2.69 5.66 21.32; 0.10 0.04 21.23; 5.35 3.68 21.09; 0.01 1.88 21.62; 5.30 5.65 20.62; 3.79 3.49 20.14; 1.65 0.24 20.21; 4.00 2.83 6.00; 5.33 3.78 7.02; 5.21 1.97 7.87; 4.36 4.46 8.53; 2.68 3.75 9.33; 1.06 3.01 10.20; 3.74 3.01 10.81; 0.01 3.75 11.66; 5.19 1.98 12.52; 4.30 4.50 13.12; 2.68 3.75 13.97; 1.06 3.00 14.81; 3.72 3.00 15.44; 0.01 3.75 16.26; 5.21 2.00 17.16; 4.32 4.50 17.68; 2.71 3.78 18.52; 1.14 3.05 19.61; 0.43 5.35 6.00; 1.77 6.29 7.02; 1.65 4.48 7.87; 0.79 6.98 8.53; 4.46 6.27 9.33; 2.84 5.53 10.20; 0.17 5.53 10.81; 1.79 6.27 11.66; 1.63 4.50 12.51; 0.73 7.02 13.12; 4.46 6.28 13.97; 2.84 5.53 14.82; 0.18 5.53 15.42; 1.80 6.27 16.30; 1.63 4.45 17.07; 0.76 7.01 17.79; 4.49 6.25 18.61; 2.70 5.62 19.10; 2.21 0.31 6.00; 3.55 1.26 7.02; 3.43 7.00 7.87; 2.57 1.94 8.53; 0.90 1.23 9.33; 4.63 0.49 10.20; 1.96 0.49 10.81; 3.57 1.23 11.66; 3.40 7.02 12.52; 2.52 1.98 13.12; 0.90 1.23 13.98; 4.63 0.50 14.84; 1.96 0.49 15.46; 3.58 1.23 16.32; 3.49 6.98 17.09; 2.54 1.93 17.81; 0.88 1.21 18.64; 4.57 0.45 19.60"}, "notes_on_the_results": {"warnings": ["In the film's middle, bonds have changed by 0.08 Å rms and the spacing by +0.2%. So it is no longer quite the named crystal."]}, "run_times": ["structure search with the learned potential PET-MAD and D3 (134 atoms): 509 s on 16 vCPUs (AMD EPYC).", "r²SCAN+rVV10 relaxation of the stack in our DFT code (134 atoms): 551 s on 16 vCPUs (AMD EPYC).", "r²SCAN+rVV10 gating of the stack with frozen ions in our DFT code (134 atoms): 835 s on 16 vCPUs (AMD EPYC).", "r²SCAN+rVV10 gating of the stack with relaxed ions in our DFT code (134 atoms): 3,023 s on 32 vCPUs (AMD EPYC).", "r²SCAN+rVV10 dielectric response of the bulk crystal in our DFT code (10 atoms): 48 s on 16 vCPUs (AMD EPYC)."]}